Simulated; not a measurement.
{"formula": "RbK2CuF8", "space_group": "P2/m", "property": "orbital make-up of the electronic states", "method": {"name": "r²SCAN, with Löwdin's projections of the states", "program": "our DFT code", "known_error": "In our tests on 61 crystals, our DFT code and VASP agreed within 0.05 eV on a centre and 1 point on a share nine times in ten, but another choice of orbitals often changes a share by 10 to 60% of itself, and typically moves a centre by 0.1 eV, or by 0.3 for an early metal's d and 0.7 for a metal's p."}, "notes": ["Our DFT code projects the states on free atoms' orbitals, made orthogonal by Löwdin's method, and our own script averages over energy, so counts and shares are approximate.", "A shell's centre is the mean energy of the middle 80% of its filled states, over all its element's atoms, and its marks are the means around their 10% and 90% points. Its count includes its share of the bonds, so a formally empty shell has one too.", "What a shell has below the lowest energy that is counted, as in the 2s bands of N, O and F, is left out, so its count can be short.", "Energies are from the valence-band top, and states are counted down to −12 eV, or −17 for Rb 4p and K 3p. A shell may have gaps between its marks, so its centre is a mean and needn't be a level. Weight in a distant band can pull a mark far out, and the centre too.", "The shares of the highest filled and the lowest empty state are means over any states that are degenerate with them. Those within 0.3 eV can differ, since a flatter band nearby can outweigh that state.", "The rest of the states lies in shells that aren't named, such as most elements' outer s, or in no orbital, as between the atoms. Most metals' empty p shells aren't projected on, so their neighbours' counts and shares take in part of that weight.", "These states are calculated without spin–orbit coupling, which would split Rb 4p.", "The remaining notes are on the crystal's structure and ground state.", "r²SCAN can choose the wrong magnetic order, or give one to a crystal that really has none."], "caution": "The crystal's structure or ground state is in some doubt; see the notes after the results.", "structure": {"cell": {"a": 4.782, "b": 5.432, "c": 7.619, "beta": 106.23}, "sites": [["Rb", "1a", 0, 0, 0], ["K", "2n", 0.3873, 0.5, 0.7032], ["Cu", "1c", 0, 0, 0.5], ["F", "2m", 0.3248, 0, 0.718], ["F", "2n", 0.2003, 0.5, 0.9943], ["F", "4o", 0.1597, 0.2337, 0.3956]], "relaxed_in": "r²SCAN", "starting_structure": "a calculated one from the Alexandria database"}, "values": {"filled_shells": {"Rb 4p": {"electrons_per_atom": 6.0, "centre_eV": -6.92, "lower_mark_eV": -7.0, "upper_mark_eV": -6.8}, "K 3p": {"electrons_per_atom": 6.0, "centre_eV": -9.56, "lower_mark_eV": -9.7, "upper_mark_eV": -9.5}, "Cu 3d": {"electrons_per_atom": 8.6, "centre_eV": -4.18, "lower_mark_eV": -5.6, "upper_mark_eV": -1.2}, "F 2p": {"electrons_per_atom": 5.6, "centre_eV": -1.75, "lower_mark_eV": -4.2, "upper_mark_eV": -0.6}}, "shares_within_0.3_eV_of_the_valence_band_top_percent": {"F 2p": 70, "Cu 3d": 28, "the rest": 2}, "shares_within_0.3_eV_of_the_conduction_band_bottom_percent": {"F 2p": 61, "Cu 3d": 36, "the rest": 3}, "shares_of_the_highest_filled_state_percent": {"F 2p": 71, "Cu 3d": 28, "the rest": 2}, "shares_of_the_lowest_empty_state_percent": {"F 2p": 61, "Cu 3d": 36, "the rest": 3}}, "ground_state": {"method": "r²SCAN", "program": "our DFT code", "energy_above_hull_meV_per_atom": 24, "magnetic_order": "antiferromagnetic"}, "notes_on_the_results": {"notes": ["The highest energy at which Rb 4p holds most of the states is −6.77 eV, and the next band begins 0.85 eV above that. The highest energy at which K 3p holds most of the states is −9.42 eV, and the next band begins 2.40 eV above that.", "The remaining notes are on the crystal's structure and ground state.", "The crystal's relaxation began in space group P-1 with 12 atoms in the primitive cell, and ended within 0.03 Å of the higher symmetry of space group P2/m.", "Without a U, the gap in r²SCAN of a compound with moments on an open d shell can be several times too narrow."]}, "run_times": {"this_property": ["Our DFT code, r²SCAN single point with density of states (24 atoms, 100 k-points, 8×8×8 k-mesh for the density of states, spin-polarised): 3.8 min on 16 vCPUs (Intel Xeon)."]}}